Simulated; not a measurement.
{"formula": "GaMo4S8", "space_group": "F-43m", "property": "relaxed structure and ground state", "method": {"name": "B3LYP", "program": "dft", "in_general": "The crystal is relaxed with density functional theory in a plane-wave PAW code, using B3LYP, a hybrid functional that was fitted to molecules, with a fifth of exact exchange, with spin. DFT starts from a learned potential's guess (PET-MAD or PET-OMat) where that lies near the starting structure, and from the starting structure too where the guess goes far. A few collinear magnetic orders are tried wherever a moment survives, and the relaxation keeps the starting symmetry unless such an order lowers it. All this is at 0 K, for perfectly ordered crystals, without zero-point energy, spin–orbit coupling, a Hubbard U or long-range dispersion forces. Here r²SCAN relaxes each crystal first and searches its magnetic orders. B3LYP then relaxes it again on a coarser k-mesh, and its energy is corrected to the usual mesh by the change that r²SCAN shows between the two. In HSE06, where we tested it, that leaves an error of about 2 meV per atom in an insulator, and up to 20 in a metal. Where both functionals give a crystal no moments and a gap of over 0.15 eV, and r²SCAN shows that the coarser mesh displaces its structure, that is corrected in the same way."}, "values": {"volume_Å3_per_atom": 18.79, "density_g_per_cm3": 4.83, "formation_energy_eV_per_atom": -0.877, "band_gap_eV": 1.34, "least_direct_gap_eV": 1.35, "magnetic_order": "ferromagnetic", "net_spin_moment_μB_per_formula_unit": 1.0, "largest_atomic_spin_moment_μB": 0.18}, "structure": {"cell": {"a": 9.923}, "sites": [["Ga", "4a", 0, 0, 0], ["Mo", "16e", 0.3988, 0.3988, 0.3988], ["S", "16e", 0.135, 0.135, 0.135], ["S", "16e", 0.6315, 0.6315, 0.6315]], "relaxed_in": "B3LYP", "starting_structure": "a measured one from the Crystallography Open Database", "before_relaxation": {"space_group": "F-43m", "cell": {"a": 9.74}, "sites": [["Ga", "4a", 0, 0, 0], ["Mo", "16e", 0.3974, 0.3974, 0.3974], ["S", "16e", 0.135, 0.135, 0.135], ["S", "16e", 0.6343, 0.6343, 0.6343]]}}, "measured": ["Measured at an unlisted temperature: a = 9.740 Å (Journal of Solid State Chemistry, 1984; COD 1008242). The relaxed volume is 5.7% larger. In the measured cell, the relaxed fractional coordinates put every atom within 0.05 Å of its measured place."], "notes_on_the_results": {"notes": ["Relaxed GaMo₄S₈: space group F-43m, 13 atoms in the primitive cell, 18.79 Å³ per atom, 4.83 g/cm³", "Neighbours: Ga has 4 S at 2.32 Å [GaS₄ tetrahedron]. Mo has 6 S (3 at 2.35 and 3 at 2.66 Å) and 3 Mo at 2.84 Å [MoS₆ octahedron, uneven bonds, angles 75 to 104°]. S1 has 1 Ga at 2.32 Å and 3 Mo at 2.66 Å. S2 has 3 Mo at 2.35 Å.", "Formation energy: −0.877 eV per atom, from α-Ga (space group Cmce), bcc Mo (space group Im-3m) and orthorhombic S₈ (space group Fddd).", "Magnetism: ferromagnetic, with a net moment of 1.00 μB per formula unit (μ₀M = 0.048 T). The moments within atomic spheres, whose radii are about 0.4 of each atom's shortest bond and so grow with it, are Mo 0.18 μB. This order is the lowest that a search in r²SCAN found from 20 collinear starts. B3LYP didn't give both parallel and opposed spins in states that can be compared, so no energy between orders is given. In r²SCAN itself, the best order with opposed spins lies 0.7 meV per Mo above parallel spins.", "This order strains the crystal by up to 0.9% and shifts atoms by up to 0.05 Å, which is averaged out in the structure above. Before that averaging, half of Mo has 6 S (2 at 2.34, 1 at 2.35 and 3 at 2.65 Å) and half has 6 S at 2.35 to 2.68 Å.", "r²SCAN had relaxed the crystal to 18.04 Å³ per atom.", "Band gap (B3LYP): 1.34 eV, indirect, from X to W. Both edges belong to the minority spin. The least direct gap within one spin is 1.35 eV, at X. On this structure r²SCAN's gap is 0.27 eV, from X to Γ, and its least direct gap within one spin is 0.31 eV."]}, "run_times": {"this_calculation": ["r²SCAN single point, 24 runs: from 7 s (13 atoms, 5×5×5 k-mesh, light settings) to 49 s (26 atoms, 72 k-points, spin-polarised, light settings) on 4 vCPUs, summing to 9.3 min.", "r²SCAN single point, 8 runs (spin-polarised): from 11 s (13 atoms, 192 k-points) to 21 s (26 atoms, 96 k-points) on 16 vCPUs (AMD EPYC), summing to 2.0 min.", "r²SCAN relaxation, 2 runs (13 atoms, spin-polarised): 14 s (6×6×6 k-mesh, 5 steps) and 54 s (200 k-points, 11 steps) on 16 vCPUs (AMD EPYC).", "r²SCAN relaxation (13 atoms, 192 k-points, spin-polarised, 2 steps): 29 s on 4 vCPUs (AMD EPYC 9R45).", "B3LYP single point, 2 runs (13 atoms, spin-polarised): 24 s (3×3×3 k-mesh) and 89 s (4×4×4 k-mesh) on 16 vCPUs.", "B3LYP single point (26 atoms, 32 k-points, spin-polarised): 66 s on 32 vCPUs (AMD EPYC).", "PBEsol+U single point, 4 runs (spin-polarised): from 7 s (13 atoms, 16 k-points) to 13 s (26 atoms, 8 k-points) on 4 vCPUs, summing to 38 s.", "PBEsol+U search for the lowest filling of the orbitals, 2 runs (spin-polarised, light settings): 46 s (13 atoms, 16 k-points) and 5.4 min (26 atoms, 8 k-points) on 4 vCPUs (AMD EPYC).", "B3LYP single point, with its SCF unconverged, 2 runs (13 atoms, 4×4×4 k-mesh, spin-polarised): 60 s to 1.7 min each on 16 vCPUs (AMD EPYC).", "B3LYP single point, with its SCF unconverged, 2 runs (26 atoms, 32 k-points, spin-polarised): 2.7 to 16 min each on 32 vCPUs.", "B3LYP single point, 2 runs (13 atoms, 4×4×4 k-mesh): 41 to 53 s each on 16 vCPUs.", "B3LYP relaxation (13 atoms, 4×4×4 k-mesh, spin-polarised, 7 steps): 3.6 min on 16 vCPUs (AMD EPYC).", "B3LYP relaxation (26 atoms, 32 k-points, spin-polarised, 7 steps): 5.4 min on 32 vCPUs (Intel Xeon).", "r²SCAN single point with band energies, 2 runs (13 atoms, 192 k-points, spin-polarised): 13 s (bands at 22 k-points) and 22 s (bands at 95 k-points) on 16 vCPUs (AMD EPYC).", "B3LYP single point with band energies (13 atoms, 3×3×3 k-mesh, bands at 5 k-points, spin-polarised): 53 s on 16 vCPUs (AMD EPYC).", "Together these used 18 vCPU-hours."]}}